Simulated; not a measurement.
{"subject": "a clean grain boundary", "material": "W (bcc)", "boundary": "Σ9 (552)/(-1-12)[1-10] asymmetric tilt boundary", "method": "Plane-wave PAW DFT in our DFT code, at 0 K, without vibrations or spin–orbit coupling. The cell is a periodic bicrystal of 63 atoms, with two equivalent boundaries about 14 Å apart. r²SCAN relaxed its atoms (to 0.01 eV/Å, from a shaken start in place of the program's test for saddles) and its third vector, with the other two held at r²SCAN's bulk lattice. The boundary's energy is the bicrystal's excess over the perfect crystal, on the same k-points in the plane. The work of separation is the energy to part one boundary into two faces in the same repeat, so it has no plastic work and no larger reconstruction. The faces are as the cut leaves them, and may keep part of the boundary. r²SCAN relaxed the faces on a coarser mesh, and their energy is on the bicrystal's. The values in PBEsol and RPBE are single points on r²SCAN's structures, scaled evenly to each method's own bulk volume. The bicrystal's mesh has 96 k-points, a Gaussian smearing of 0.15 eV is extrapolated to none, and the smooth cutoff's middle is 450 eV in r²SCAN, 450 eV in PBEsol and 450 eV in RPBE. The search for lower electronic states was on for these energies.", "search": "Potentials only proposed the structures. 1,131 trials, many with annealing, varied the grains' slide and the boundary's number of atoms, in repeats of up to 2 coincidence cells. Most ran on the learned potential NEP89, and the learned potential PET-MAD ranked the best. The first two searches, which were independent, ended on the same energy. r²SCAN relaxed 5 candidates, and this is the lowest that ended soundly, or the simplest within 0.003 J/m² plus 0.7% of it. The cut is the weakest that the potential found among 37 flat and wavy ones, with the two weakest compared in r²SCAN.", "lab_check": "This sort missed its lab check, of clean boundaries in metals. The median of three of our higher-energy boundaries stood for a polycrystal. The energies were measured hot, and ours are at 0 K. Works of separation are unchecked.", "our_tests": "These are of samples from all our crystals. Of 62 boundaries searched again, about three times as long and from other seeds, 4 fell by 3 to 5% in energy and no other by over 1%. In 30, grains 1.7 times as thick changed the energy by 1.3% on average (at most 6.5%), and the excess volume by 0.03 Å (10% of its mean). Relaxing 13 again, with no symmetry and the program's own tolerances and test for saddles, left 12 within 0.5%, while one grain of the other transformed. On six, VASP's r²SCAN was within 3% of our DFT code's in the work of separation, and in the energy within 4%, or 0.003 J/m² for a twin of 0.02.", "geometry": {"disorientation_deg": 38.9, "lower_grain's_directions": {"x": "[1-10]", "y": "[11-5]"}, "r²SCAN_lattice_constants_A": [3.169, 3.169, 3.169], "in_series": ["the misorientation of the (114) twin, on other planes through [1-10], at 54.7° (the plane's inclination to (114))"]}, "boundary_energy_J_m2": {"r²SCAN": 2.832, "PBEsol": 2.717, "RPBE": 2.526}, "work_of_separation_J_m2": {"r²SCAN": 5.21, "PBEsol": 5.42, "RPBE": 4.52}, "agreement": "The methods agree on the sign of the boundary's energy, and span 11% of r²SCAN's value. The methods agree on the sign of the work of separation, and span 17% of r²SCAN's value.", "r²SCAN_form": {"about": "A bond joins atoms within 3.83 Å. An atom is disturbed if its nearest shells, of twelve or more atoms, lie, as a root mean square, over a tenth of the shortest bond from their places in either grain. A hole's radius is the distance from its middle to the nearest nucleus. Counts are for one boundary.", "excess_volume_A3_per_A2": 0.34, "repeat_in_coincidence_cells": 1, "repeat's_area_A2": 36.9, "the_boundary's_plane_is": "no mirror or glide plane", "disturbed_atoms_per_nm2": 32.5, "net_bonds_missing_per_nm2": 13.6, "bonds_cut_in_separation_per_nm2": 54.2, "shortest_distances_A": {"bicrystal": {"W–W": 2.46}, "bulk": {"W–W": 2.74}}, "roomiest_hole's_radius_A": {"bicrystal": 2.17, "bulk": 1.77}}, "r²SCAN_sites": {"about": "The 12 most disturbed of the boundary's unlike sites, and then the bulk's.", "columns": ["element", "height_over_the_boundary_A", "in_each_repeat", "bonds", "shortest_bond_A", "mean_bond_A", "voronoi_volume_A3", "bader_charge_e"], "rows": [["W", 0.42, 1, 11, 2.46, 2.84, 16.5, -0.12], ["W", -0.73, 1, 11, 2.47, 2.82, 15.6, -0.3], ["W", 0.18, 1, 14, 2.74, 3.02, 17.8, 0.04], ["W", -1.98, 1, 12, 2.46, 2.86, 15.8, -0.15], ["W", -0.8, 1, 16, 2.75, 3.15, 18.7, 0.11], ["W", 1.52, 1, 13, 2.66, 2.97, 16.7, -0.16], ["W", 1.68, 1, 13, 2.47, 2.98, 17.1, -0.01], ["W", -1.3, 1, 13, 2.75, 2.95, 17.5, 0.11], ["W", 1.48, 1, 14, 2.75, 3.0, 17.6, 0.15], ["W", -2.22, 1, 14, 2.56, 3.02, 17.2, 0.04], ["W", 2.83, 1, 14, 2.72, 2.97, 16.9, 0.09], ["W", 2.83, 1, 13, 2.69, 2.91, 16.2, -0.04], ["W", "bulk", null, 14, 2.74, 2.93, 15.9, 0.0]]}, "r²SCAN_other_forms": [{"repeat_in_coincidence_cells": 2, "boundary_energy_J_m2": 3.053, "excess_volume_A3_per_A2": 0.31}, {"repeat_in_coincidence_cells": 1, "boundary_energy_J_m2": 3.056, "excess_volume_A3_per_A2": 0.32}], "r²SCAN_structure": {"about": "The relaxed bicrystal, in Cartesian Å. One boundary lies at z = 13.93, and the other at about 0.", "cell": [[4.482, 0.0, 0.0], [0.0, 8.233, 0.0], [-2.241, -1.553, 27.85]], "atoms": ["W 1.12 3.12 0.23", "W 3.36 1.49 0.30", "W 1.12 -0.02 0.81", "W 3.36 6.66 1.49", "W 1.12 5.20 1.72", "W 3.36 3.66 2.18", "W 1.12 2.10 2.64", "W 3.36 0.64 3.03", "W 1.12 7.32 3.48", "W 3.36 5.79 3.94", "W 1.12 4.27 4.34", "W 3.36 2.75 4.77", "W 1.12 1.22 5.20", "W 3.36 -0.30 5.64", "W 1.12 6.40 6.07", "W 3.36 4.88 6.51", "W 1.12 3.36 6.93", "W 3.36 1.83 7.36", "W 1.12 0.30 7.79", "W 3.36 7.01 8.23", "W 1.12 5.48 8.67", "W 3.36 3.96 9.09", "W 1.12 2.44 9.49", "W 3.36 0.91 9.95", "W 1.12 7.60 10.40", "W 3.36 6.13 10.80", "W 1.12 4.57 11.25", "W 3.36 3.03 11.71", "W 1.12 1.57 11.94", "W 3.36 0.02 12.62", "W 1.12 6.74 13.13", "W 3.36 5.12 13.20", "W 1.12 3.82 14.11", "W 1.12 1.04 14.34", "W -1.12 2.90 15.41", "W -1.12 0.12 15.44", "W -1.12 5.68 15.61", "W 1.12 4.72 16.76", "W 1.12 -0.79 16.76", "W 1.12 1.98 16.78", "W -1.12 1.05 18.04", "W -1.12 3.79 18.05", "W -1.12 6.54 18.07", "W 1.12 2.88 19.33", "W 1.12 0.14 19.35", "W 1.12 5.62 19.36", "W -1.12 4.71 20.64", "W -1.12 -0.78 20.64", "W -1.12 1.97 20.64", "W 1.12 1.06 21.92", "W 1.12 6.54 21.93", "W 1.12 3.80 21.95", "W -1.12 0.14 23.21", "W -1.12 2.89 23.23", "W -1.12 5.63 23.24", "W 1.12 4.70 24.51", "W 1.12 1.96 24.53", "W 1.12 -0.76 24.53", "W -1.12 1.00 25.67", "W -1.12 6.56 25.84", "W -1.12 3.78 25.87", "W 1.12 5.64 26.94", "W 1.12 2.86 27.17"]}, "run_times": ["search for the boundary's low forms, on the learned potential NEP89 (in LAMMPS) and the learned potential PET-MAD, 2 runs: 336 to 465 s each on 16 vCPUs (AMD EPYC, Intel Xeon).", "r²SCAN relaxation of the bulk, in our DFT code (1 atoms): 18 s on 16 vCPUs (AMD EPYC).", "r²SCAN relaxation of one form of the boundary, with single points of it and of the perfect crystal, in our DFT code, 5 runs (63 to 128 atoms): 228 to 841 s each on 16 vCPUs (AMD EPYC, Intel Xeon).", "r²SCAN single points of the bicrystal and the perfect crystal, in our DFT code, 2 runs (63 to 64 atoms): 1,082 to 1,405 s each on 16 vCPUs (AMD EPYC).", "search for the weakest cut, on the learned potential PET-MAD (63 atoms): 32 s on 16 vCPUs (AMD EPYC).", "r²SCAN relaxation and single point of the cleaved cell, in our DFT code, 2 runs (63 atoms): 651 to 1,516 s each on 16 vCPUs (AMD EPYC, Intel Xeon).", "PBEsol relaxation of the bulk, in our DFT code (1 atoms): 13 s on 16 vCPUs (AMD EPYC).", "PBEsol single points of the bicrystal and the perfect crystal, in our DFT code (63 atoms): 1,165 s on 16 vCPUs (Intel Xeon).", "PBEsol single point of the cleaved cell, in our DFT code (63 atoms): 275 s on 16 vCPUs (AMD EPYC).", "RPBE relaxation of the bulk, in our DFT code (1 atoms): 14 s on 16 vCPUs (AMD EPYC).", "RPBE single points of the bicrystal and the perfect crystal, in our DFT code (63 atoms): 853 s on 16 vCPUs (AMD EPYC).", "RPBE single point of the cleaved cell, in our DFT code (63 atoms): 255 s on 16 vCPUs (AMD EPYC).", "r²SCAN single points of the bicrystal and the perfect crystal, in our DFT code (118 atoms): 987 s on 32 vCPUs (AMD EPYC)."]}